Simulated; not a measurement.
{"material": "amorphous SiO₂/largely crystalline HfO₂ with an oxide layer of 50% Bi and 50% La", "family": "dipole layers between amorphous silica and largely crystalline hafnia", "design": {"dopant": "La", "codopant": "Bi", "share": 50}, "added_cations_1e14_per_cm2": {"Bi": 3.63, "La": 3.63}, "method": "Learned potentials made this structure. NEP89 quenched the two films, and PET-MAD relaxed them, and then, with every mass set to 25 u, melted the middle of the stack at 5000 K, held it at 3200 K for 4.5 ps, cooled it to 1400 K in 9 ps and then to 100 K, and relaxed it. r²SCAN at 500 eV (PAW, Γ point, dipole correction) then relaxed it for up to 12 steps, towards 0.12 eV/Å. Atoms tagged 0 stayed where the potentials put them, and those tagged 2 moved as one body. The undoped stacks' and crystalline oxides' values were calculated beforehand in the DFT code, with the same PAW files. A threshold shift is the vacuum step of a blank, which is the same stack with a layer of HfO₂, less this stack's.", "check_against_measurements": "This method missed its check: for six elements, differences between mean shifts were 0.32 V off, where 0.25 was allowed and predicting no change gives 0.44. That supports a large change's direction, and not its size. The other quantities are unchecked. No measured shift was compared for Bi.", "limits": "There is no silicon channel, gate metal or fixed charge, and the layer was put at the interface by hand. The potentials have no explicit long-range electrostatics. PET-MAD's energies favour large dipoles more than r²SCAN's do, so it probably exaggerates differences between layers. The slab's free faces can set its gap. The melt's height is fixed by an assumed volume for each oxide, which the added thickness mostly repeats.", "note": "This is one small glass. Its step scatters from glass to glass by 0.6 to 1.2 V, depending on the layer, so only the mean of many is a prediction. A state's shares are as the DFT code divides it among the atoms, and another division would give other shares.", "zero_of_the_shifts": "The blank only adds HfO₂ to HfO₂, which should shift nothing, yet its vacuum step lies 0.26 ± 0.05 V from that of the stack with no layer, for an unknown cause. So the zero of these shifts is unsure by about that much, and those from the blank were mostly more negative than the measured ones.", "threshold_shift_of_all_cells_V": {"mean": -0.727, "standard_error": 0.077, "cells": 128, "mean_from_the_stack_with_no_layer": -0.463}, "r2SCAN": {"vacuum_step_hafnia_less_silica_eV": -0.642, "slab_gap_eV": 3.21, "highest_filled_state_shares": {"O": 0.95, "Si": 0.0, "Hf": 0.04, "Bi": 0.01, "La": 0.01}, "lowest_empty_state_shares": {"O": 0.48, "Si": 0.0, "Hf": 0.11, "Bi": 0.38, "La": 0.02}, "threshold_shift_V": -0.648, "largest_force_left_eV_per_angstrom": 0.102, "dopants": {"Bi": {"effective_coordination_number": 3.71, "oxygen_bond_angstrom": 2.176, "share_of_its_oxygens_on_Si": 0.14, "share_of_its_oxygens_on_Hf": 0.86}, "La": {"effective_coordination_number": 5.84, "oxygen_bond_angstrom": 2.465, "share_of_its_oxygens_on_Si": 0.25, "share_of_its_oxygens_on_Hf": 0.85}}, "Si_O_Si_bridges": 44, "oxygens_on_one_Si": 8, "O_O_bonds": 0}, "structure_from_the_learned_potentials": {"cell_angstrom": [10.5, 10.5, 29.0], "elements": "O O O Si O Si Si Si Si O O O Si O O Si O O Si O Si O O Si O Si O Si O Si O O O O O Si O O Si O Si O O O O O O Si O O O O O O O Si O Si Si Si Si O Si O O O O O Si O O O O Hf O Hf Hf O O O O O O O O O Hf Hf O O O Hf O Hf O O O O Hf O Hf O O O Hf O Hf Hf O O O O Hf Hf Hf O Hf Hf O Hf O O O Hf Hf Hf O O O Hf O Hf O O O O O O O O Hf O O O O O O Bi O Bi O La Bi O O La La O O O Bi O O La", "tags": "10100111100101111100001100001000111111010101001000010001111010110101010022122122122221112121112222212211211121221221111211112212122111212111122211111111111111111111", "positions_angstrom": [[2.363, 5.196, 10.262], [8.64, 5.703, 7.353], [2.3, 9.8, 8.877], [5.654, 4.928, 6.543], [6.681, 10.021, 8.653], [5.861, 0.922, 8.963], [1.008, 0.482, 12.338], [3.671, 6.066, 10.584], [1.398, 4.679, 9.048], [6.353, 4.644, 7.99], [8.553, 8.902, 7.235], [5.034, 4.064, 15.311], [1.719, 0.686, 8.334], [0.088, 9.637, 11.993], [0.029, 4.34, 12.392], [10.177, 8.68, 10.741], [4.462, 0.61, 9.728], [2.512, 0.254, 11.741], [2.967, 1.622, 5.765], [2.766, 3.223, 5.454], [8.082, 9.222, 8.732], [2.188, 3.916, 7.823], [7.578, 7.739, 9.271], [3.257, 1.296, 10.649], [8.873, 7.211, 5.206], [7.969, 4.474, 8.2], [9.904, 9.843, 5.194], [2.728, 4.519, 6.408], [0.308, 1.768, 11.64], [0.227, 0.651, 5.735], [0.451, 7.987, 6.575], [4.494, 1.259, 5.271], [8.665, 3.009, 11.182], [9.286, 9.647, 9.735], [8.258, 5.116, 9.693], [2.379, 8.265, 9.22], [1.967, 1.629, 9.635], [6.931, 6.349, 11.488], [8.563, 2.838, 5.812], [3.883, 2.459, 11.508], [8.208, 5.837, 5.782], [6.722, 1.898, 9.949], [2.876, 1.287, 7.359], [8.348, 7.744, 16.312], [8.455, 3.114, 7.426], [5.592, 3.574, 5.678], [0.958, 8.059, 9.994], [9.53, 8.482, 6.021], [0.432, 0.506, 7.35], [6.58, 5.996, 5.735], [1.726, 0.815, 5.073], [4.306, 5.768, 12.108], [4.114, 5.325, 6.669], [0.811, 6.047, 8.362], [7.326, 1.817, 5.397], [8.05, 6.63, 10.32], [6.106, 8.364, 16.971], [6.974, 8.138, 15.566], [5.718, 5.267, 11.357], [1.43, 6.865, 7.11], [7.167, 2.472, 11.404], [1.761, 5.754, 5.958], [10.256, 3.232, 11.246], [0.272, 3.775, 9.779], [8.563, 4.352, 5.126], [5.015, 5.448, 9.889], [5.712, 1.647, 7.51], [6.269, 3.833, 11.838], [5.797, 2.002, 5.939], [3.463, 7.637, 10.253], [2.737, 7.598, 7.74], [9.898, 2.016, 5.431], [8.215, 2.802, 22.114], [9.689, 9.801, 23.498], [1.37, 3.067, 17.689], [9.691, 2.801, 23.499], [1.852, 8.05, 22.395], [8.094, 6.342, 18.567], [0.485, 4.549, 23.866], [2.965, 6.3, 22.111], [10.056, 1.786, 16.282], [5.686, 6.302, 21.917], [8.544, 1.052, 23.927], [3.293, 4.551, 23.925], [8.213, 6.304, 22.115], [0.895, 0.77, 13.924], [5.122, 2.365, 19.925], [6.378, 6.015, 19.469], [0.484, 8.051, 23.869], [3.429, 1.406, 15.759], [5.685, 9.801, 21.918], [7.804, 8.449, 18.315], [6.892, 9.594, 14.869], [9.966, 3.996, 17.005], [0.438, 2.8, 21.911], [5.733, 1.05, 23.874], [2.967, 2.801, 22.11], [8.544, 8.053, 23.927], [4.439, 2.8, 23.501], [7.873, 10.406, 17.802], [7.102, 1.052, 22.402], [3.292, 1.052, 23.924], [9.904, 4.123, 19.285], [10.007, 9.686, 15.839], [7.104, 4.552, 22.401], [10.433, 5.932, 17.214], [3.2, 6.179, 19.892], [2.652, 9.912, 19.381], [0.436, 9.8, 21.912], [1.972, 1.169, 20.326], [0.436, 6.301, 21.912], [8.545, 4.554, 23.926], [8.354, 2.761, 19.663], [7.1, 8.052, 22.404], [1.854, 4.549, 22.395], [9.839, 8.572, 18.353], [1.016, 2.798, 19.638], [1.554, 2.014, 15.391], [7.075, 4.3, 20.305], [4.436, 9.8, 23.502], [2.665, 6.064, 17.975], [5.773, 5.196, 17.624], [4.267, 4.277, 19.681], [6.677, 3.68, 16.431], [1.853, 1.051, 22.395], [9.689, 6.301, 23.498], [6.921, 1.447, 20.207], [5.733, 4.55, 23.871], [1.362, 10.484, 18.066], [4.436, 6.3, 23.501], [5.688, 2.8, 21.917], [10.42, 7.692, 16.066], [8.157, 3.114, 17.757], [7.158, 7.981, 20.175], [3.291, 8.051, 23.923], [4.289, 0.685, 19.337], [0.484, 1.052, 23.866], [5.495, 2.58, 17.927], [0.588, 3.946, 15.294], [10.044, 6.672, 14.357], [9.954, 0.161, 17.625], [2.964, 9.801, 22.111], [8.213, 9.802, 22.114], [5.732, 8.051, 23.876], [4.752, 7.141, 19.353], [3.618, 9.19, 17.743], [8.361, 4.46, 15.608], [3.822, 4.105, 17.349], [2.466, 3.133, 13.944], [8.284, 5.675, 13.843], [2.083, 7.968, 20.18], [5.338, 0.32, 17.021], [3.682, 7.446, 16.629], [9.892, 1.514, 19.351], [1.741, 4.652, 20.307], [4.68, 2.373, 13.74], [10.239, 6.471, 19.529], [6.68, 6.908, 14.559], [6.632, 1.855, 15.517], [1.856, 7.69, 15.682], [1.483, 5.035, 13.745], [7.025, 1.526, 12.678], [9.289, 7.346, 11.138], [8.456, 0.709, 14.562]]}, "structure_after_r2SCAN": {"cell_angstrom": [10.5, 10.5, 29.0], "elements": "O O O Si O Si Si Si Si O O O Si O O Si O O Si O Si O O Si O Si O Si O Si O O O O O Si O O Si O Si O O O O O O Si O O O O O O O Si O Si Si Si Si O Si O O O O O Si O O O O Hf O Hf Hf O O O O O O O O O Hf Hf O O O Hf O Hf O O O O Hf O Hf O O O Hf O Hf Hf O O O O Hf Hf Hf O Hf Hf O Hf O O O Hf Hf Hf O O O Hf O Hf O O O O O O O O Hf O O O O O O Bi O Bi O La Bi O O La La O O O Bi O O La", "tags": "10100111100101111100001100001000111111010101001000010001111010110101010022122122122221112121112222212211211121221221111211112212122111212111122211111111111111111111", "positions_angstrom": [[2.366, 5.184, 10.254], [8.64, 5.703, 7.353], [2.295, 9.798, 8.876], [5.654, 4.928, 6.543], [6.681, 10.021, 8.653], [5.871, 0.925, 8.955], [1.026, 0.392, 12.286], [3.678, 6.045, 10.589], [1.394, 4.674, 9.047], [6.353, 4.644, 7.99], [8.553, 8.902, 7.235], [5.112, 3.741, 15.203], [1.719, 0.686, 8.334], [0.103, 9.552, 11.964], [0.158, 4.207, 12.364], [10.179, 8.626, 10.704], [4.477, 0.595, 9.715], [2.536, 0.202, 11.692], [2.967, 1.622, 5.765], [2.766, 3.223, 5.454], [8.082, 9.222, 8.732], [2.188, 3.916, 7.823], [7.573, 7.734, 9.269], [3.263, 1.278, 10.619], [8.873, 7.211, 5.206], [7.969, 4.474, 8.2], [9.904, 9.843, 5.194], [2.728, 4.519, 6.408], [0.292, 1.655, 11.58], [0.227, 0.651, 5.735], [0.451, 7.987, 6.575], [4.494, 1.259, 5.271], [8.692, 2.998, 11.19], [9.294, 9.626, 9.727], [8.27, 5.099, 9.686], [2.394, 8.259, 9.219], [1.973, 1.633, 9.624], [6.93, 6.314, 11.475], [8.563, 2.838, 5.812], [3.875, 2.44, 11.484], [8.208, 5.837, 5.782], [6.744, 1.927, 9.897], [2.876, 1.287, 7.359], [8.378, 7.327, 16.133], [8.455, 3.114, 7.426], [5.592, 3.574, 5.678], [0.966, 8.03, 9.962], [9.53, 8.482, 6.021], [0.432, 0.506, 7.35], [6.58, 5.996, 5.735], [1.726, 0.815, 5.073], [4.307, 5.76, 12.115], [4.114, 5.325, 6.669], [0.811, 6.047, 8.362], [7.326, 1.817, 5.397], [8.036, 6.61, 10.31], [6.133, 8.006, 16.706], [7.049, 7.781, 15.329], [5.714, 5.234, 11.376], [1.43, 6.865, 7.11], [7.191, 2.448, 11.372], [1.761, 5.754, 5.958], [10.294, 3.148, 11.21], [0.278, 3.735, 9.748], [8.563, 4.352, 5.126], [5.015, 5.412, 9.901], [5.712, 1.647, 7.51], [6.281, 3.791, 11.824], [5.797, 2.002, 5.939], [3.472, 7.62, 10.252], [2.737, 7.598, 7.74], [9.898, 2.016, 5.431], [8.32, 2.342, 21.96], [9.793, 9.34, 23.344], [1.41, 2.641, 17.554], [9.795, 2.341, 23.345], [1.956, 7.59, 22.241], [8.033, 5.878, 18.35], [0.589, 4.089, 23.712], [3.069, 5.84, 21.957], [10.094, 1.407, 16.197], [5.79, 5.842, 21.763], [8.648, 0.592, 23.773], [3.397, 4.091, 23.771], [8.318, 5.844, 21.961], [0.898, 0.603, 13.872], [5.184, 1.982, 19.791], [6.351, 5.559, 19.356], [0.588, 7.591, 23.715], [3.503, 1.054, 15.682], [5.789, 9.341, 21.764], [7.778, 8.0, 18.114], [7.058, 9.23, 14.628], [10.009, 3.676, 16.937], [0.543, 2.34, 21.757], [5.837, 0.59, 23.72], [3.071, 2.341, 21.956], [8.649, 7.593, 23.773], [4.543, 2.34, 23.347], [7.887, 9.984, 17.703], [7.206, 0.592, 22.248], [3.396, 0.592, 23.77], [9.959, 3.7, 19.222], [10.012, 9.324, 15.708], [7.208, 4.092, 22.247], [10.523, 5.582, 17.224], [3.201, 5.791, 19.697], [2.716, 9.48, 19.22], [0.54, 9.34, 21.758], [2.044, 0.732, 20.168], [0.541, 5.841, 21.758], [8.65, 4.093, 23.772], [8.4, 2.318, 19.519], [7.204, 7.592, 22.25], [1.958, 4.089, 22.241], [9.815, 8.13, 18.156], [1.068, 2.36, 19.51], [1.627, 1.744, 15.399], [7.164, 3.866, 20.167], [4.54, 9.34, 23.348], [2.849, 5.674, 17.722], [5.787, 4.84, 17.461], [4.442, 3.974, 19.565], [6.762, 3.32, 16.318], [1.957, 0.591, 22.241], [9.794, 5.841, 23.344], [6.967, 1.017, 20.052], [5.838, 4.09, 23.717], [1.355, 9.968, 17.961], [4.541, 5.839, 23.347], [5.792, 2.34, 21.763], [10.457, 7.351, 16.061], [8.237, 2.745, 17.627], [7.311, 7.493, 20.031], [3.396, 7.591, 23.769], [4.329, 0.328, 19.155], [0.588, 0.592, 23.712], [5.625, 2.225, 17.826], [0.604, 3.646, 15.234], [10.155, 6.3, 14.328], [9.954, -0.234, 17.513], [3.068, 9.341, 21.957], [8.317, 9.342, 21.96], [5.836, 7.591, 23.722], [4.791, 6.782, 19.324], [3.703, 8.794, 17.589], [8.429, 4.138, 15.505], [3.916, 3.732, 17.192], [2.561, 2.896, 14.006], [8.421, 5.322, 13.724], [2.098, 7.538, 20.015], [5.412, -0.028, 16.902], [3.757, 7.112, 16.38], [9.944, 1.085, 19.224], [1.87, 4.181, 20.138], [4.73, 2.057, 13.68], [10.083, 6.09, 19.515], [6.756, 6.549, 14.33], [6.704, 1.518, 15.398], [1.869, 7.364, 15.581], [1.577, 4.824, 13.797], [7.045, 1.421, 12.575], [9.297, 7.302, 11.108], [8.587, 0.396, 14.419]]}, "run_times": ["melt and quench of 2 cells with the learned potential PET-MAD, 64 runs (164 atoms): 2,328 to 7,603 s each on 4 vCPUs (AMD EPYC, Intel Xeon).", "r²SCAN relaxation, 128 runs (164 atoms): 131 to 1,027 s each on 16 vCPUs (AMD EPYC, Intel Xeon).", "HSE06 single point, 4 runs (164 atoms): 417 to 1,067 s each on 16 vCPUs (AMD EPYC, Intel Xeon)."]}